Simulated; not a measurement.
{"formula": "RbSbP2S6", "space_group": "P2_1", "property": "spin–orbit splittings at the band edges", "method": {"name": "r²SCAN with spin–orbit coupling", "program": "dft", "known_error": "In our tests on 11 semiconductors with no atom heavier than tellurium, r²SCAN's split-off energies were typically 5% under the measured ones (in Carrier and Wei, arXiv:cond-mat/0403409), while its gaps are usually too narrow, and its spin splittings have had only one test against measurement (Sakano et al., arXiv:1205.3005)."}, "notes": ["The bands, and so the gap, were made self-consistent with spin–orbit coupling, with no atom moved.", "Coordinates of k are in the reciprocal axes of the conventional cell.", "The remaining notes are on the crystal's structure and ground state.", "The gap in r²SCAN+rVV10 is typically 20 to 30% too narrow, by our tests."], "values": {"r²SCAN_gap_without_the_coupling_eV": 2.53, "r²SCAN_gap_with_the_coupling_eV": 2.49, "valence_top_at": "zone-boundary point k = (0.5, 0, 0)", "conduction_bottom_at": "near k = (0.42, 0, 0.08)", "valence_spin_splitting_meV": 0, "valence_spin_splitting_coefficient_α_eV_Å": 0.07, "conduction_spin_splitting_meV": 33, "conduction_spin_splitting_coefficient_α_eV_Å": 0.21}, "structure": {"cell": {"a": 6.716, "b": 7.662, "c": 9.858, "beta": 92.02}, "sites": [["Rb", "2a", 0.205, 0, 0.004], ["Sb", "2a", 0.3102, 0.2796, 0.485], ["P", "2a", 0.1946, 0.7012, 0.3305], ["P", "2a", 0.288, 0.4775, 0.201], ["S", "2a", 0.0666, 0.2886, 0.7445], ["S", "2a", 0.0811, 0.2947, 0.2421], ["S", "2a", 0.1746, 0.587, 0.5207], ["S", "2a", 0.3094, 0.5536, 0.0118], ["S", "2a", 0.4127, 0.8881, 0.3274], ["S", "2a", 0.4545, 0.9001, 0.6947]], "relaxed_in": "r²SCAN+rVV10", "starting_structure": "a guess, made by putting other elements into another crystal's structure, and relaxing or resizing it with learned potentials"}, "ground_state": {"method": "r²SCAN+rVV10", "program": "dft", "energy_above_hull_meV_per_atom": 0, "magnetic_order": "none"}, "notes_on_the_results": {"notes": ["Without the coupling, neither edge is a threefold level that lies clear of the other bands, so no split-off energy is given.", "Spins at the valence edge: the band's two branches lie within 1 meV of each other. Near the zone-boundary point k = (0.5, 0, 0) they part by 2αk, with a linear coefficient α of 0.07 eV Å roughly along [1 0 0] and next to nothing across it. The spins keep mostly to one axis, roughly along [2 0 −3]. Their component along it makes up 94% of their squared length, with each direction of k weighted by its splitting squared. Rashba's pattern makes up 36% of the spins' squared length, with the same weights.", "Spins at the conduction edge: the band's two branches lie 33 meV apart. The edge lies 0.093 Å⁻¹ from the zone-boundary point k = (0.5, 0, 0), where time reversal makes them meet, and 7.5 meV lower than the band there. Near that point they part by 2αk, with a linear coefficient α of 0.21 eV Å along [1 0 0], 0.10 along [0 1 0], and next to nothing at right angles to both. The spins turn the opposite way to k as k goes round the point, in Dresselhaus's pattern. Their component along any one axis makes up at most 81% of their squared length, with each direction of k weighted by its splitting squared. Rashba's pattern makes up 2% of the spins' squared length, with the same weights."]}, "run_times": {"this_property": ["r²SCAN single point (20 atoms, 24 k-points): 18 s on 4 vCPUs (Intel Xeon).", "r²SCAN single point (20 atoms, 80 k-points): 17 s on 16 vCPUs (Intel Xeon).", "r²SCAN single point with band energies, 3 runs (20 atoms, 24 k-points): from 17 s (bands at 17 k-points) to 39 s (bands at 70 k-points) on 16 vCPUs (Intel Xeon), summing to 75 s.", "r²SCAN+SOC single point with band energies (20 atoms, 24 k-points, with a search for the band edges over many further k-points): 4.4 min on 16 vCPUs (Intel Xeon).", "Together these used 96 vCPU-minutes."]}}